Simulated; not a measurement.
{"formula": "GdWO4Br", "space_group": "P-1", "property": "lattice thermal conductivity", "of": {"temperature_K": 300}, "method": {"name": "the phonons' Boltzmann equation with three-phonon, four-phonon and isotope scattering but none by spins, and wave-like tunnelling between branches, on forces from r²SCAN", "program": "The DFT code, and phono3py 4.13, with our own scripts for the force constants, the four-phonon rates and the isotopes' scattering", "known_error": "In our test of r²SCAN near 300 K on 44 crystals that are bonded in three dimensions, it lay typically 13% above single crystals' measured values and 50% above polycrystals', and one in ten was off by a factor of 2. None of those was a metal or a magnet, or held hydrogen. Our first tests had four-phonon rates from the quartic constants alone. With this record's method, on r²SCAN's or r²SCAN+rVV10's forces from the DFT code, 68 crystals' conductivities near 300 K lay a median of 12% above their measured values, and missed them by a factor of 1.3 on average. Most of those have no molecular ion."}, "notes": ["The crystal is taken as perfectly ordered, and any mixing of its elements on one kind of site, as in a solid solution, would usually lower the conductivity, and greatly if their masses differ widely.", "The conductivity is a mean over directions, for the perfect lattice as it is at 0 K, whether or not that survives to this temperature.", "The force constants were fitted to the forces in 142 randomly displaced supercells, with Born charges found by perturbation theory with PBEsol+U, on the crystal as relaxed in that, with a U of 6.2 eV on W.", "The forces are those of the ferrimagnetic state that was calculated, at 0 K. Heat that the spins carry is left out, and so is their scattering of phonons. That scattering would lower the lattice's part, above all where the spins are disordered. In our test at 300 K, MnF₂, MnO and MnTe, and NiO and Fe₂O₃ with a U, came out at 0.7 to 1.4 times their measured conductivities, but Cr₂O₃ at 3.4 times.", "The strongest bonds set the cubic forces' share, which says little of a loosely held atom.", "The carriers' medians are weighted by the heat that each mode carries, and that of the free path needn't be the product of the other two. These medians follow whichever modes still carry the heat, so more scattering can raise them.", "Branches are counted from the lowest at each wavevector.", "The phonons' mesh has 245 wavevectors, and a listed mode's share of the heat is that of all its equivalent wavevectors together. The modes nearest Γ also stand for the longer waves that the mesh misses, so their shares, and those of the lowest frequencies, depend on the mesh. The four-phonon rates are sampled at random, so the lifetime and share of a mode that is scattered mostly that way can be far off.", "Tunnelling between branches is in the conductivity, and is left out of the shares of the heat and of the medians.", "An element's sites are numbered in the order in which the structure lists them.", "The heat capacity and the diffusivity too are the vibrations' alone.", "Wavevectors q are in the reciprocal axes of the conventional cell.", "The values leave out spin–orbit coupling.", "The remaining notes are on the crystal's structure and ground state.", "The gap in r²SCAN is typically 20 to 30% too narrow, by our tests.", "r²SCAN can choose the wrong magnetic order, or give one to a crystal that really has none."], "caution": "The crystal's structure or ground state is in some doubt; see the notes after the results.", "structure": {"cell": {"a": 6.968, "b": 7.311, "c": 11.032, "alpha": 104.19, "beta": 107.91, "gamma": 93.75}, "sites": [["Gd", "2i", 0.1185, 0.3432, 0.2332], ["Gd", "2i", 0.1573, 0.1157, 0.7318], ["W", "2i", 0.2274, 0.8147, 0.133], ["W", "2i", 0.2694, 0.5904, 0.6261], ["O", "2i", 0.099, 0.013, 0.1803], ["O", "2i", 0.1316, 0.6425, 0.1985], ["O", "2i", 0.1577, 0.7871, 0.7007], ["O", "2i", 0.1606, 0.7323, 0.9592], ["O", "2i", 0.164, 0.5065, 0.4503], ["O", "2i", 0.2231, 0.4081, 0.6981], ["O", "2i", 0.4654, 0.3488, 0.332], ["O", "2i", 0.5054, 0.1241, 0.7944], ["Br", "2i", 0.2395, 0.0004, 0.4799], ["Br", "2i", 0.313, 0.2841, 0.0201]], "relaxed_in": "r²SCAN", "starting_structure": "a calculated one from the Materials Project"}, "values": {"conductivity_W_per_m_K": 1.0, "conductivity_by_axis_W_per_m_K": {"a": 0.97, "b": 0.98, "c": 1.0}, "principal_conductivities_W_per_m_K": [0.86, 0.96, 1.3], "isotopically_pure_conductivity_W_per_m_K": 1.1, "conductivity_in_100_nm_grains_W_per_m_K": 0.92, "conductivity_by_axis_within_one_100_nm_grain_W_per_m_K": {"a": 0.92, "b": 0.89, "c": 0.84}, "frequency_below_which_heat_is_carried_in_100_nm_grains_cm-1": {"50%": 46, "90%": 297}, "percent_of_heat_by_the_lowest_three_branches_in_100_nm_grains": 40, "lattice_thermal_diffusivity_mm2_per_s": 0.58, "isochoric_heat_capacity_MJ_per_m3_K": 1.81, "heat_carriers": {"median_free_path_nm": 5.4, "median_speed_km_per_s": 1.5, "median_lifetime_ps": 3.6, "percent_of_heat_capacity_that_carries_half_the_heat": 1.7}, "frequency_below_which_heat_is_carried_cm-1": {"50%": 37, "90%": 268}, "percent_of_heat_by_frequency_cm-1": {"0 to 100": 78, "100 to 200": 11, "200 to 300": 3, "300 to 400": 2, "400 to 500": 0, "500 to 600": 0, "600 to 700": 0, "700 to 800": 1, "800 to 900": 3, "over 900": 2}, "percent_of_heat_by_branch": {"1": 14, "2": 25, "3": 9, "4": 7, "5": 3, "6": 3, "7 to 84": 39}, "modes_that_carry_the_most_heat": [{"branch": 2, "at": "q = (0, 1/7, 0)", "equivalent_wavevectors": 2, "frequency_cm-1": 13, "speed_km_per_s": 2.8, "lifetime_ps": 58, "percent_of_heat": 7.6}, {"branch": 2, "at": "q = (0, 1/7, −1/5)", "equivalent_wavevectors": 2, "frequency_cm-1": 19, "speed_km_per_s": 3.4, "lifetime_ps": 19, "percent_of_heat": 3.5}, {"branch": 2, "at": "q = (0, 0, 1/5)", "equivalent_wavevectors": 2, "frequency_cm-1": 14, "speed_km_per_s": 2.1, "lifetime_ps": 45, "percent_of_heat": 2.9}, {"branch": 4, "at": "q = (0, 0, 1/5)", "equivalent_wavevectors": 2, "frequency_cm-1": 26, "speed_km_per_s": 3.3, "lifetime_ps": 11, "percent_of_heat": 1.8}, {"branch": 1, "at": "q = (0, 1/7, −1/5)", "equivalent_wavevectors": 2, "frequency_cm-1": 13, "speed_km_per_s": 1.8, "lifetime_ps": 36, "percent_of_heat": 1.8}, {"branch": 2, "at": "q = (1/7, 0, 0)", "equivalent_wavevectors": 2, "frequency_cm-1": 15, "speed_km_per_s": 2.1, "lifetime_ps": 22, "percent_of_heat": 1.6}, {"branch": 1, "at": "q = (0, 1/7, 0)", "equivalent_wavevectors": 2, "frequency_cm-1": 10, "speed_km_per_s": 1.8, "lifetime_ps": 26, "percent_of_heat": 1.3}, {"branch": 4, "at": "q = (0, 1/7, −1/5)", "equivalent_wavevectors": 2, "frequency_cm-1": 28, "speed_km_per_s": 3.4, "lifetime_ps": 6.8, "percent_of_heat": 1.2}], "heat_capacity_weighted_anharmonic_linewidth_percent_of_frequency": 3.4, "cubic_forces_at_classical_thermal_displacements_percent_of_harmonic": 15, "four_phonon_percent_of_heat_carrying_phonons_scattering": 15, "tunnelling_percent_of_conductivity": 29}, "ground_state": {"method": "r²SCAN", "program": "dft", "energy_above_hull_meV_per_atom": 0, "magnetic_order": "ferrimagnetic", "kind_of_order_is_decided_in_this_method": false}, "notes_on_the_results": {"notes": ["The isotopes' scattering is by Tamura's formula, with each atom's density of modes from our own sum over 11,904 wavevectors, in place of phono3py's widths.", "The four-phonon rates are our own sum of the golden rule. Beside the quartic constants, their amplitude has the cubic ones in second order, which cancel much of the quartic term where stiff bonds swing.", "Resonances, which the three-phonon rates already count, are subtracted from the four-phonon ones, and a rate that then falls below zero is set to zero.", "The direction of the lowest principal value lies 35° from c.", "The conductivity would be 15% higher without four-phonon scattering, and 2% lower in the relaxation-time approximation.", "Our own correction for the longest sound waves, which phono3py's mesh samples poorly, gives 9% of the conductivity.", "The grains' walls are taken to scatter every phonon. The conductivity in grains includes 0.30 W/(m K) of tunnelling, which was calculated again with the walls' scattering added to the modes' widths. The values by axis within one grain include tunnelling.", "Tunnelling isn't calculated again for the mean values without four-phonon scattering and with one isotope of each element, but is held at 0.30 W/(m K).", "By the fitted force constants, the lowest optical mode at Γ is 22 cm⁻¹, moving the atoms mostly along b, with 70% of its kinetic energy on Br (68% on Br2), 13% on O and 11% on Gd; and the lowest mode of the waves that double the cell, at q = (0, 0, 1/2), is 12 cm⁻¹, moving the atoms mostly along b, with 59% of its kinetic energy on Br (56% on Br2), 20% on Gd (18% on Gd1) and 11% on O. Under 40 cm⁻¹ the fit can be off by tens of cm⁻¹, and can hide a weak instability. A mode can be low because its atoms are heavy, so these shares needn't show which atom is held most loosely.", "A separate calculation of its harmonic spectrum, by frozen waves, found no imaginary mode at its own wavevectors.", "The remaining notes are on the crystal's structure and ground state.", "The magnetic order is undecided, since the lowest states are too close to rank with confidence. Its opposed Gd moments are equal, as in an antiferromagnet, and it counts as ferrimagnetic only because no symmetry relates their sites."]}, "run_times": {"this_property": ["Drawing of randomly displaced supercells: 4 s on 4 vCPUs (AMD EPYC).", "r²SCAN single point, 146 runs (spin-polarised): from 24 s (84 atoms, 4 k-points) to 3.5 min (140 atoms, 4 k-points) on 16 vCPUs, summing to 3.2 h.", "PBEsol+U single point, 2 runs (28 atoms, spin-polarised): 13 s (20 k-points) and 36 s (84 k-points) on 16 vCPUs (Intel Xeon).", "PBEsol+U relaxation (28 atoms, 20 k-points, spin-polarised, 9 steps): 60 s on 16 vCPUs (Intel Xeon).", "PBEsol+U single point with band energies, 2 runs (28 atoms, 84 k-points, spin-polarised): 92 s (bands at 69 k-points) and 1.8 min (bands at 108 k-points) on 16 vCPUs (Intel Xeon).", "PBEsol+U DFPT permittivity and Born charges with their ground state (28 atoms, 40 k-points, further k-points of its own for the field's response, spin-polarised): 6.0 min on 16 vCPUs (Intel Xeon).", "phono3py and our own script, phonon Boltzmann transport with three-phonon scattering and randomly sampled four-phonon processes, after a fit of force constants to given forces (28 atoms, 245 three-phonon q-points): 18 min on 60 vCPUs (AMD EPYC).", "Together these used 73 vCPU-hours."]}}